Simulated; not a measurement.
{"formula": "Co2NiPtAl4", "space_group": "R-3m", "property": "magnetic ground state among collinear orders", "method": {"name": "r²SCAN", "program": "dft", "known_error": "On metals of V to Ni other than oxides and halides in our tests, it told rightly whether a magnet has a net moment or is an antiferromagnet in 82 of 96, made strong magnets' net moments 14% too large on average, and gave moments to 13 of 22 that have no magnetic order. Its competing phases and elements may have used any of our builds. Put on one zero, their energies agreed within 0.13 meV per atom in nine of ten, but about one magnetic run in fifty ended in another state."}, "notes": ["The moments are spins alone, and a site's is that within a sphere whose radius is about 0.4 of its atom's shortest bond.", "The values with spin–orbit coupling rest on a further run, with no atom moved and the spins started along c. All the others leave it out.", "The polarisation is averaged over about 0.1 eV.", "Moments that are too large can reverse the polarisation's sign, as they do in iron.", "r²SCAN puts the magnetic metals Cr, Fe and Co too low in energy beside many of their compounds, so one that has been made can seem unstable, most of all where that element is among its competing phases.", "In our tests r²SCAN made most magnetic metals' net moments too large, a few by over half. A weak moment can be several times too large, and even a large one may not be real."], "caution": "Some of these results are doubtful; see the notes after them.", "structure": {"cell": {"a": 4.124, "c": 20.251}, "sites": [["Co", "6c", 0, 0, 0.2508], ["Ni", "3a", 0, 0, 0], ["Pt", "3b", 0, 0, 0.5], ["Al", "6c", 0, 0, 0.1212], ["Al", "6c", 0, 0, 0.3721]], "relaxed_in": "r²SCAN", "starting_structure": "a calculated one from the Alexandria database"}, "values": {"magnetic_order": "ferromagnetic", "kind_of_order_is_decided_in_this_method": true, "net_moment_μB_per_formula_unit": 2.43, "magnetisation_T": 0.28, "site_moments_μB": {"Co": 1.19, "Ni": 0.36, "Pt": 0.11}, "spin_polarisation_at_fermi_level_percent": 45, "with_spin_orbit": {"sizes_of_spin_moments_μB": {"Co": 1.2, "Ni": 0.37}, "net_spin_moment_μB_per_formula_unit": 2.52}, "without_it_on_the_same_k_points": {"sizes_of_spin_moments_μB": {"Co": 1.2, "Ni": 0.37}, "net_spin_moment_μB_per_formula_unit": 2.52}, "list_of_orders": [{"order": "parallel spins", "energy_meV_per_magnetic_atom": 0}, {"order": "spins opposed in 2/3 of the Co–Co pairs at 4.10 Å and 2/3 at 4.16 Å (0.1 μB on Ni)", "energy_meV_per_magnetic_atom": 16.3}, {"order": "spins opposed in none of the Co–Ni pairs at 2.91 Å, none of the Co–Co pairs at 4.10 Å and all at 4.16 Å", "energy_meV_per_magnetic_atom": 54}]}, "ground_state": {"method": "r²SCAN", "program": "dft", "energy_above_hull_meV_per_atom": 7}, "notes_on_the_results": {"notes": ["By their coarse meshes of k-points, the list's energies can be several meV off.", "This is the lowest state found from 11 collinear starts. The list's distances and energies, per Co, are from rougher runs with fewer k-points, on the structure relaxed from parallel spins. With the two compared states relaxed and with the full k-points, the best other state lies 17.2 meV per Co higher. The list leaves out further states, from +64 up."]}}